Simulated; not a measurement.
{"subject": "A step of wet etching: the Si–Si bond of Si(OH)₃–SiH₂OH, attacked in water by water, with 3 further water molecules", "context": "The cluster is a free molecule that stands for one site of silicon, with no lattice to hold it. The etchant is met in rinses and every aqueous bath. Clusters and etchants are crossed systematically, so this needn't be a workable etch, and one step's rate isn't a film's etch rate.", "cluster_smiles": "O[Si:1](O)(O)[SiH2:2]O", "etchant_smiles": "[OH2:3]", "numbered_atoms": "1 is the centre, 2 leaves it, and 3 or an atom like it attacks. Protons on N, O, S and halogens are free to move, so the names are of the starting forms.", "total_charge": 0, "method": {"search": "A learned potential (OrbMol-v2), with a correction for the solvent that we fitted to DFT, searched at random for the complexes, intermediates and saddles, with protons passing directly or by way of the other molecules. It kept only paths on which the named etchant breaks the named bond, though a water may bind the centre too, and which leave the cluster's other bonds whole. So an attack by another of the molecules, on another bond or on a capping group may be faster. Most of that search ran on a quicker network that we taught to copy the potential, which then refined the lowest. All structures are closed shells, so no path by way of radicals, or of the solid's own electrons and holes, was searched.", "structures_and_vibrations": "B3LYP-D4 in PySCF, in a C-PCM continuum of water with SMD's radii (but at least 2 Å for metals), then converged the lowest candidates, followed each saddle downhill to both its ends by relaxations in short steps, and gave the vibrations, by differences of its forces. Its basis is def2-SVP on H to F, and def2-TZVP on heavier atoms without the main groups' f functions, with diffuse functions on N, chalcogens and halogens. Every structure, vibration and energy here is from DFT or beyond. ", "energies": "Final energies are single points by PySCF, in the def2-TZVPD basis with density fitting, in SMD's continuum of water at 25 °C, with SMD18's radii for Br and I and at least 2 Å for each metal. Elements past Kr have def2's scalar-relativistic core potentials, and there is no other relativity, no spin–orbit coupling and no counterpoise correction. The second continuum is C-PCM, with 1.2 times the van der Waals radii (1.32 Å for H, and at least 2.4 Å for metals) and no surface tensions. The values in a vacuum are on the same structures. There most ions with two or more negative charges don't bind their last electrons, which only the basis holds in. CCSD(T) is a composite estimate of its basis limit in a vacuum, with ωB97M-V's solvation energy added: Hartree–Fock in quadruple zeta, MP2's correlation extrapolated from triple and quadruple zeta (both by PySCF), and Psi4's DLPNO-CCSD(T) less its local MP2 in triple zeta, with its normal cut-offs, but for a tight one on pairs and looser ones on triples. The bases are jun-cc-pV(n+d)Z for H, B to F and Al to Cl, cc-pwCVnZ for the d block, and aug-cc-pwCVnZ less its highest diffuse shell for the heavier p block, with core potentials from Cu on. The d block's outer cores and the heavier p block's d shells are correlated, and other cores are frozen. On 14 small reactions of ours, the local approximation was 0.014 eV (0.6% of their mean size) from canonical CCSD(T) on average, and at most 0.04 eV (3%), and bound every complex a little too weakly.", "charges_and_bond_orders": "Charges, Wiberg's bond orders (both in intrinsic atomic orbitals) and frontier levels are ωB97M-V's in SMD. Atoms are numbered by their lines in that point's own structure, and angles are in degrees.", "free_energies": "A free energy adds to each method's energy the zero-point and thermal terms of a rigid rotor and harmonic oscillator, with Grimme's free-rotor entropy for soft modes, at 1 mol/L. Each state is the lowest arrangement that was found for it, with no symmetry number or entropy of conformers, so values are for one bond. Changes of conformer and of hydrogen bonds, the moves of protons away from an intermediate's centre or within the reactants' and products' complexes, and a metal's uptake of water are all taken to be fast.", "barriers_and_rates": "The barrier is the largest rise in free energy along the path, from the separate reactants, their complex, or any intermediate that is reached before that rise's top. B3LYP-D4, with estimated thermal terms, judges which minima off the path are so reached. But where such a minimum seemed deep enough to raise the barrier, and its way in lay within about 30 kJ/mol of that top, ωB97M-V at 25 °C settles it for all methods. Every method's barrier is along the path that is lowest by ωB97M-V, which needn't be its own lowest. Rates are Eyring's, with no tunnelling or recrossing. The continuum is that of pure water at 25 °C at every temperature, which is a rough stand-in for a hot or concentrated bath, and its own entropy is counted in the energy. Bringing molecules together costs a gas's entropy here, so a barrier from the separate reactants probably grows too fast with temperature, by roughly 15 kJ/mol in 100 K, and these rates give no reliable activation energy."}, "known_errors": "These calculations missed their check against measurements, in every method. On 31 measured rates of molecules in water, ωB97M-V's barriers are 13 kJ/mol (17%) off on average, which is over a hundredfold in rate. It orders 49 of 53 clearly different pairs of molecules' rates rightly, but its differences are about as far off as the measured ones are large. Against 19 etch rates of Si, Ge and their compounds, each taken as one site's barrier, it's 27 kJ/mol (30%) off, and orders only 16 of 21 clear pairs rightly, so it doesn't predict selectivities. Its 22 activation energies are 30 kJ/mol (51%) too low on average. No molecule tested an oxidation, fluoride's attack on Si, or any bond of Si or Ge but Si–O, and nothing tested HfO₂, ZrO₂, a low-k film or any III–V compound but AlN. For Si–Si and Si–H bonds, ωB97M-V's barriers are 4 kJ/mol (5%) off on average against five etch rates of silicon, in baths with no oxidant. In our own tests, three new searches in place of the one, with an earlier and less thorough way of following them up, moved 102 barriers by 4 kJ/mol (6%) on average, 13 of them by over 10, and by at most 26. Converging and vibrating the structures again in a triple-zeta basis on every atom moved 21 smaller cases' barriers by 1.2 kJ/mol (1.4%) on average, and by at most 4. The forces leave out the grid's response. Adding it, on a finer grid, moved 34 structures' free energies by 0.3 kJ/mol on average (0.4% of a typical barrier), and by at most 3.", "separate_reactants": {"about": "The zero of every level is the cluster alone at 1 mol/L, and the etchant together with its waters at 13.8 mol/L, which is pure water's 55.3 shared among such clusters, each in the continuum.", "cluster": {"centre": "Si3", "centre's_charge": 1.54, "centre's_neighbours": [{"atoms": "Si3–Si2", "group": "SiH₂(O), which leaves", "length_ang": 2.342, "bond_order": 0.88, "charge": 0.78}, {"atoms": "Si3–O4", "group": "OH", "length_ang": 1.648, "bond_order": 0.74, "charge": -0.91, "hydrogen_bonds_accepted": 0, "angle_from_the_leaving_atom": 114}, {"atoms": "Si3–O5", "group": "OH", "length_ang": 1.648, "bond_order": 0.74, "charge": -0.91, "hydrogen_bonds_accepted": 0, "angle_from_the_leaving_atom": 113}, {"atoms": "Si3–O6", "group": "OH", "length_ang": 1.647, "bond_order": 0.77, "charge": -0.91, "hydrogen_bonds_accepted": 0, "angle_from_the_leaving_atom": 105}], "highest_filled_eV": -10.023, "lowest_empty_eV": 0.666}, "etchant_with_its_waters": {"molecules": "4 H₂O", "highest_filled_eV": -11.552}}, "mechanism": "associative: the centre takes a new group, and the bond breaks afterwards", "lowest_path_found": [{"point": "the reactants' complex", "molecules": "Si₂H₆O₄ + 4 H₂O", "free_energy_at_25_C_kJ_per_mol": {"ωB97M-V": 5.6, "PBE0-D3(BJ)": -2.9, "r²SCAN-D4": -4.5, "LC-ωPBE-D3(BJ)": 6.7, "CCSD(T)": 7.5, "ωB97M-V in C-PCM": 3.4}, "energy_without_thermal_terms_by_ωB97M-V_kJ_per_mol": -51.4, "centre": "Si2", "centre's_charge": 1.53, "centre's_neighbours": [{"atoms": "Si2–Si5", "group": "SiH₂(O), which leaves", "length_ang": 2.354, "bond_order": 0.85, "charge": 0.74}, {"atoms": "Si2–O1", "group": "OH", "length_ang": 1.644, "bond_order": 0.75, "charge": -0.94, "hydrogen_bonds_accepted": 0, "angle_from_the_leaving_atom": 111}, {"atoms": "Si2–O3", "group": "OH", "length_ang": 1.644, "bond_order": 0.75, "charge": -0.94, "hydrogen_bonds_accepted": 0, "angle_from_the_leaving_atom": 112}, {"atoms": "Si2–O4", "group": "OH", "length_ang": 1.65, "bond_order": 0.73, "charge": -0.92, "hydrogen_bonds_accepted": 0, "angle_from_the_leaving_atom": 111}]}, {"point": "saddle 1", "what": "Between the two ends of its descents, Si2–O8 forms, H18 moves from O9 to O7 and H20 moves from O8 to O9.", "unstable_mode_per_cm": "635i", "that_mode_mostly_changes": ["O7–H18", "O9–H18"], "free_energy_at_25_C_kJ_per_mol": {"ωB97M-V": 84.6, "PBE0-D3(BJ)": 75.8, "r²SCAN-D4": 66.7, "LC-ωPBE-D3(BJ)": 82.7, "CCSD(T)": 97.0, "ωB97M-V in C-PCM": 92.8}, "energy_without_thermal_terms_by_ωB97M-V_kJ_per_mol": 26.7, "note": "By ωB97M-V, with the thermal terms, it lies under a neighbouring minimum, and so is no barrier from that side.", "centre": "Si2", "centre's_charge": 1.52, "centre's_neighbours": [{"atoms": "Si2–Si5", "group": "SiH₂(O), which leaves", "length_ang": 2.354, "bond_order": 0.83, "charge": 0.68}, {"atoms": "Si2–O1", "group": "OH", "length_ang": 1.781, "bond_order": 0.56, "charge": -0.96, "hydrogen_bonds_accepted": 0, "angle_from_the_leaving_atom": 93}, {"atoms": "Si2–O3", "group": "OH", "length_ang": 1.711, "bond_order": 0.64, "charge": -0.88, "hydrogen_bonds_accepted": 1, "angle_from_the_leaving_atom": 116}, {"atoms": "Si2–O4", "group": "OH", "length_ang": 1.691, "bond_order": 0.69, "charge": -0.92, "hydrogen_bonds_accepted": 0, "angle_from_the_leaving_atom": 122}, {"atoms": "Si2–O8", "group": "OH", "length_ang": 1.826, "bond_order": 0.47, "charge": -0.87, "hydrogen_bonds_accepted": 1, "angle_from_the_leaving_atom": 90}], "other_changing_bonds": [{"atoms": "O7–H18", "length_ang": 1.234, "bond_order": 0.4}, {"atoms": "O8–H20", "length_ang": 1.451, "bond_order": 0.23}, {"atoms": "O9–H18", "length_ang": 1.186, "bond_order": 0.44}, {"atoms": "O9–H20", "length_ang": 1.053, "bond_order": 0.61}]}, {"point": "intermediate 1", "what": "an adduct", "molecules": "Si₂H₇O₅⁻ + H₃O⁺ + 2 H₂O", "free_energy_at_25_C_kJ_per_mol": {"ωB97M-V": 85.1, "PBE0-D3(BJ)": 79.3, "r²SCAN-D4": 73.1, "LC-ωPBE-D3(BJ)": 85.3, "CCSD(T)": 96.4, "ωB97M-V in C-PCM": 92.3}, "energy_without_thermal_terms_by_ωB97M-V_kJ_per_mol": 18.1, "centre": "Si2", "centre's_charge": 1.53, "centre's_neighbours": [{"atoms": "Si2–Si5", "group": "SiH₂(O), which leaves", "length_ang": 2.363, "bond_order": 0.83, "charge": 0.68}, {"atoms": "Si2–O1", "group": "OH", "length_ang": 1.731, "bond_order": 0.6, "charge": -0.86, "hydrogen_bonds_accepted": 1, "angle_from_the_leaving_atom": 118}, {"atoms": "Si2–O3", "group": "OH", "length_ang": 1.785, "bond_order": 0.56, "charge": -0.97, "hydrogen_bonds_accepted": 0, "angle_from_the_leaving_atom": 91}, {"atoms": "Si2–O4", "group": "OH", "length_ang": 1.691, "bond_order": 0.7, "charge": -0.92, "hydrogen_bonds_accepted": 0, "angle_from_the_leaving_atom": 125}, {"atoms": "Si2–O9", "group": "OH", "length_ang": 1.783, "bond_order": 0.54, "charge": -0.9, "hydrogen_bonds_accepted": 1, "angle_from_the_leaving_atom": 88}]}, {"point": "saddle 2", "what": "Between the two ends of its descents, H18 moves from O9 to O8.", "unstable_mode_per_cm": "428i", "that_mode_mostly_changes": ["O8–H18", "O9–H18"], "free_energy_at_25_C_kJ_per_mol": {"ωB97M-V": 84.2, "PBE0-D3(BJ)": 78.6, "r²SCAN-D4": 70.6, "LC-ωPBE-D3(BJ)": 83.1, "CCSD(T)": 94.4, "ωB97M-V in C-PCM": 90.7}, "energy_without_thermal_terms_by_ωB97M-V_kJ_per_mol": 28.2, "note": "By ωB97M-V, with the thermal terms, it lies under a neighbouring minimum, and so is no barrier from that side.", "centre": "Si2", "centre's_charge": 1.49, "centre's_neighbours": [{"atoms": "Si2–Si5", "group": "SiH₂(O), which leaves", "length_ang": 2.361, "bond_order": 0.84, "charge": 0.74}, {"atoms": "Si2–O1", "group": "OH", "length_ang": 1.785, "bond_order": 0.54, "charge": -0.9, "hydrogen_bonds_accepted": 1, "angle_from_the_leaving_atom": 85}, {"atoms": "Si2–O3", "group": "OH", "length_ang": 1.771, "bond_order": 0.56, "charge": -0.91, "hydrogen_bonds_accepted": 1, "angle_from_the_leaving_atom": 93}, {"atoms": "Si2–O4", "group": "OH", "length_ang": 1.691, "bond_order": 0.7, "charge": -0.92, "hydrogen_bonds_accepted": 0, "angle_from_the_leaving_atom": 126}, {"atoms": "Si2–O8", "group": "OH", "length_ang": 1.762, "bond_order": 0.55, "charge": -0.78, "hydrogen_bonds_accepted": 1, "angle_from_the_leaving_atom": 121}], "other_changing_bonds": [{"atoms": "O8–H18", "length_ang": 1.244, "bond_order": 0.38}, {"atoms": "O9–H18", "length_ang": 1.173, "bond_order": 0.45}]}, {"point": "intermediate 2", "what": "an adduct", "molecules": "Si₂H₈O₅ + 3 H₂O", "free_energy_at_25_C_kJ_per_mol": {"ωB97M-V": 45.9, "PBE0-D3(BJ)": 48.1, "r²SCAN-D4": 42.5, "LC-ωPBE-D3(BJ)": 50.1, "CCSD(T)": 51.7, "ωB97M-V in C-PCM": 48.0}, "energy_without_thermal_terms_by_ωB97M-V_kJ_per_mol": -10.8, "centre": "Si2", "centre's_charge": 1.48, "centre's_neighbours": [{"atoms": "Si2–Si5", "group": "SiH₂(O), which leaves", "length_ang": 2.346, "bond_order": 0.86, "charge": 0.75}, {"atoms": "Si2–O1", "group": "OH", "length_ang": 1.669, "bond_order": 0.72, "charge": -0.92, "hydrogen_bonds_accepted": 0, "angle_from_the_leaving_atom": 121}, {"atoms": "Si2–O3", "group": "OH", "length_ang": 1.685, "bond_order": 0.68, "charge": -0.88, "hydrogen_bonds_accepted": 1, "angle_from_the_leaving_atom": 118}, {"atoms": "Si2–O4", "group": "OH", "length_ang": 1.723, "bond_order": 0.62, "charge": -0.94, "hydrogen_bonds_accepted": 0, "angle_from_the_leaving_atom": 96}, {"atoms": "Si2–O8", "group": "OH₂", "length_ang": 2.136, "bond_order": 0.27, "charge": -0.74, "hydrogen_bonds_accepted": 0, "angle_from_the_leaving_atom": 89}]}, {"point": "saddle 3", "what": "Between the two ends of its descents, Si2–Si5 breaks and H17 moves from O1 to O7.", "unstable_mode_per_cm": "168i", "that_mode_mostly_changes": ["Si2–Si5"], "free_energy_at_25_C_kJ_per_mol": {"ωB97M-V": 106.6, "PBE0-D3(BJ)": 103.8, "r²SCAN-D4": 98.9, "LC-ωPBE-D3(BJ)": 121.9, "CCSD(T)": 122.1, "ωB97M-V in C-PCM": 110.4}, "energy_without_thermal_terms_by_ωB97M-V_kJ_per_mol": 45.9, "centre": "Si2", "centre's_charge": 1.8, "centre's_neighbours": [{"atoms": "Si2–Si5", "group": "SiH₂(O), which leaves", "length_ang": 3.027, "bond_order": 0.34, "charge": 0.28}, {"atoms": "Si2–O1", "group": "OH", "length_ang": 1.702, "bond_order": 0.61, "charge": -0.86, "hydrogen_bonds_accepted": 1, "angle_from_the_leaving_atom": 174}, {"atoms": "Si2–O3", "group": "OH", "length_ang": 1.655, "bond_order": 0.74, "charge": -0.91, "hydrogen_bonds_accepted": 0, "angle_from_the_leaving_atom": 86}, {"atoms": "Si2–O4", "group": "OH", "length_ang": 1.653, "bond_order": 0.73, "charge": -0.89, "hydrogen_bonds_accepted": 1, "angle_from_the_leaving_atom": 78}, {"atoms": "Si2–O9", "group": "OH", "length_ang": 1.671, "bond_order": 0.69, "charge": -0.88, "hydrogen_bonds_accepted": 1, "angle_from_the_leaving_atom": 86}], "other_changing_bonds": [{"atoms": "O1–H17", "length_ang": 1.551, "bond_order": 0.17}, {"atoms": "O7–H17", "length_ang": 1.027, "bond_order": 0.65}]}, {"point": "intermediate 3", "what": "an intermediate with the bond broken and a new group on the centre", "molecules": "SiH₄O₄ + SiH₄O + 3 H₂O", "free_energy_at_25_C_kJ_per_mol": {"ωB97M-V": 57.9, "PBE0-D3(BJ)": 61.3, "r²SCAN-D4": 57.3, "LC-ωPBE-D3(BJ)": 78.9, "CCSD(T)": 71.0, "ωB97M-V in C-PCM": 56.4}, "energy_without_thermal_terms_by_ωB97M-V_kJ_per_mol": 3.2, "centre": "Si2", "centre's_charge": 1.95, "centre's_neighbours": [{"atoms": "Si2–Si5", "group": "SiH₂(O), which leaves", "length_ang": 3.967, "bond_order": 0, "charge": 0.16}, {"atoms": "Si2–O1", "group": "OH", "length_ang": 1.646, "bond_order": 0.71, "charge": -0.89, "hydrogen_bonds_accepted": 1, "angle_from_the_leaving_atom": 91}, {"atoms": "Si2–O3", "group": "OH", "length_ang": 1.637, "bond_order": 0.73, "charge": -0.9, "hydrogen_bonds_accepted": 1, "angle_from_the_leaving_atom": 68}, {"atoms": "Si2–O4", "group": "OH", "length_ang": 1.626, "bond_order": 0.78, "charge": -0.93, "hydrogen_bonds_accepted": 0, "angle_from_the_leaving_atom": 54}, {"atoms": "Si2–O8", "group": "OH", "length_ang": 1.634, "bond_order": 0.76, "charge": -0.91, "hydrogen_bonds_accepted": 0, "angle_from_the_leaving_atom": 161}]}, {"point": "saddle 4", "what": "Between the two ends of its descents, H18 moves from O7 to O10, H21 moves from O9 to Si5 and H23 moves from O10 to O9.", "unstable_mode_per_cm": "882i", "that_mode_mostly_changes": ["Si5–H21", "O9–H21"], "free_energy_at_25_C_kJ_per_mol": {"ωB97M-V": 73.6, "PBE0-D3(BJ)": 67.6, "r²SCAN-D4": 54.0, "LC-ωPBE-D3(BJ)": 86.7, "CCSD(T)": 90.0, "ωB97M-V in C-PCM": 79.8}, "energy_without_thermal_terms_by_ωB97M-V_kJ_per_mol": 24.2, "centre": "Si2", "centre's_charge": 1.92, "centre's_neighbours": [{"atoms": "Si2–Si5", "group": "SiH₂(O), which leaves", "length_ang": 3.86, "bond_order": 0, "charge": 0.35}, {"atoms": "Si2–O1", "group": "OH", "length_ang": 1.643, "bond_order": 0.74, "charge": -0.92, "hydrogen_bonds_accepted": 0, "angle_from_the_leaving_atom": 122}, {"atoms": "Si2–O3", "group": "OH", "length_ang": 1.632, "bond_order": 0.76, "charge": -0.93, "hydrogen_bonds_accepted": 0, "angle_from_the_leaving_atom": 65}, {"atoms": "Si2–O4", "group": "OH", "length_ang": 1.661, "bond_order": 0.69, "charge": -0.89, "hydrogen_bonds_accepted": 1, "angle_from_the_leaving_atom": 128}, {"atoms": "Si2–O9", "group": "OH", "length_ang": 1.621, "bond_order": 0.81, "charge": -0.97, "hydrogen_bonds_accepted": 1, "angle_from_the_leaving_atom": 48}], "other_changing_bonds": [{"atoms": "Si5–H21", "length_ang": 1.912, "bond_order": 0.45}, {"atoms": "O7–H18", "length_ang": 1.033, "bond_order": 0.64}, {"atoms": "O9–H21", "length_ang": 1.157, "bond_order": 0.46}, {"atoms": "O10–H18", "length_ang": 1.529, "bond_order": 0.19}]}, {"point": "the products' complex", "molecules": "SiH₄O₄ + SiH₄O + 3 H₂O", "free_energy_at_25_C_kJ_per_mol": {"ωB97M-V": -118.0, "PBE0-D3(BJ)": -104.1, "r²SCAN-D4": -119.4, "LC-ωPBE-D3(BJ)": -103.2, "CCSD(T)": -113.9, "ωB97M-V in C-PCM": -118.5}, "energy_without_thermal_terms_by_ωB97M-V_kJ_per_mol": -170.8, "centre": "Si2", "centre's_charge": 1.94, "centre's_neighbours": [{"atoms": "Si2–Si5", "group": "SiH₃(O), which leaves", "length_ang": 5.194, "bond_order": 0, "charge": 1.03}, {"atoms": "Si2–O1", "group": "OH", "length_ang": 1.64, "bond_order": 0.74, "charge": -0.94, "hydrogen_bonds_accepted": 0}, {"atoms": "Si2–O3", "group": "OH", "length_ang": 1.637, "bond_order": 0.75, "charge": -0.95, "hydrogen_bonds_accepted": 0}, {"atoms": "Si2–O4", "group": "OH", "length_ang": 1.635, "bond_order": 0.75, "charge": -0.94, "hydrogen_bonds_accepted": 0}, {"atoms": "Si2–O9", "group": "OH", "length_ang": 1.635, "bond_order": 0.75, "charge": -0.92, "hydrogen_bonds_accepted": 0}]}], "barrier": {"at_25_C_kJ_per_mol": {"ωB97M-V": 106.6, "PBE0-D3(BJ)": 106.8, "r²SCAN-D4": 103.4, "LC-ωPBE-D3(BJ)": 121.9, "CCSD(T)": 122.1, "ωB97M-V in C-PCM": 110.4}, "range_over_the_methods_kJ_per_mol": 18.7, "that_range_as_percent_of_ωB97M-V's_barrier": 18, "by_ωB97M-V_it_runs": "from the separate reactants to saddle 3", "its_parts_by_ωB97M-V_kJ_per_mol": {"energy_in_a_vacuum": 34.9, "the_continuum": 11.0, "zero_point_energy": 10.8, "thermal_enthalpy": -5.8, "minus_T_times_entropy": 55.8}, "the_same_rise_by_the_structures'_B3LYP-D4_kJ_per_mol": 111.6}, "rates": [{"celsius": 25, "barrier_by_ωB97M-V_kJ_per_mol": 106.6, "log10_of_the_rate_per_second_in_pure_water": {"ωB97M-V": -5.9, "PBE0-D3(BJ)": -5.9, "r²SCAN-D4": -5.3, "LC-ωPBE-D3(BJ)": -8.6, "CCSD(T)": -8.6, "ωB97M-V in C-PCM": -6.5}}, {"celsius": 80, "barrier_by_ωB97M-V_kJ_per_mol": 117.3, "log10_of_the_rate_per_second_in_pure_water": {"ωB97M-V": -4.5, "PBE0-D3(BJ)": -4.1, "r²SCAN-D4": -3.3, "LC-ωPBE-D3(BJ)": -6.8, "CCSD(T)": -6.8, "ωB97M-V in C-PCM": -5.0}}, {"celsius": 160, "barrier_by_ωB97M-V_kJ_per_mol": 133.2, "log10_of_the_rate_per_second_in_pure_water": {"ωB97M-V": -3.1, "PBE0-D3(BJ)": -2.8, "r²SCAN-D4": -2.2, "LC-ωPBE-D3(BJ)": -5.0, "CCSD(T)": -5.0, "ωB97M-V in C-PCM": -3.6}}], "another_path": {"mechanism": "associative: the centre takes a new group, and the bond breaks afterwards", "points": ["the reactants' complex", "saddle 1", "intermediate 1", {"point": "saddle 5", "what": "Between the two ends of its descents, Si2–Si5 breaks.", "unstable_mode_per_cm": "188i", "that_mode_mostly_changes": ["Si2–Si5"], "free_energy_at_25_C_kJ_per_mol": {"ωB97M-V": 107.1, "PBE0-D3(BJ)": 104.6, "r²SCAN-D4": 99.1, "LC-ωPBE-D3(BJ)": 121.0, "CCSD(T)": 124.2, "ωB97M-V in C-PCM": 111.2}, "energy_without_thermal_terms_by_ωB97M-V_kJ_per_mol": 41.6, "centre": "Si2", "centre's_charge": 1.77, "centre's_neighbours": [{"atoms": "Si2–Si5", "group": "SiH₂(O), which leaves", "length_ang": 2.95, "bond_order": 0.38, "charge": 0.29}, {"atoms": "Si2–O1", "group": "OH", "length_ang": 1.697, "bond_order": 0.62, "charge": -0.9, "hydrogen_bonds_accepted": 1, "angle_from_the_leaving_atom": 171}, {"atoms": "Si2–O3", "group": "OH", "length_ang": 1.657, "bond_order": 0.74, "charge": -0.91, "hydrogen_bonds_accepted": 0, "angle_from_the_leaving_atom": 89}, {"atoms": "Si2–O4", "group": "OH", "length_ang": 1.652, "bond_order": 0.74, "charge": -0.92, "hydrogen_bonds_accepted": 0, "angle_from_the_leaving_atom": 79}, {"atoms": "Si2–O9", "group": "OH", "length_ang": 1.692, "bond_order": 0.65, "charge": -0.87, "hydrogen_bonds_accepted": 1, "angle_from_the_leaving_atom": 84}]}, "intermediate 3", "saddle 4", "the products' complex"], "barrier_at_25_C_kJ_per_mol": {"ωB97M-V": 107.1, "PBE0-D3(BJ)": 107.6, "r²SCAN-D4": 103.5, "LC-ωPBE-D3(BJ)": 121.0, "CCSD(T)": 124.2, "ωB97M-V in C-PCM": 111.2}}, "net_reaction": {"about": "That bond's reaction with the neutral reagent, between separate molecules in the continuum with no explicit water, each at 1 mol/L but for water, which is pure. Against eight measured equilibria, ωB97M-V's net reactions are 28 kJ/mol (109%) too favourable for the four in which HF replaces a borate's OH, and 6 (47%) off on average for the rest.", "smiles": "O + O[SiH2][Si](O)(O)O >> O[SiH3] + O[Si](O)(O)O", "free_energy_at_25_C_kJ_per_mol": {"ωB97M-V": -138.9, "PBE0-D3(BJ)": -119.5, "r²SCAN-D4": -134.3, "LC-ωPBE-D3(BJ)": -124.7, "CCSD(T)": -135.7, "ωB97M-V in C-PCM": -142.7}, "energy_without_thermal_terms_by_ωB97M-V_kJ_per_mol": -123.9}, "other_saddles_or_held_points": {"about": "These are the structures' own B3LYP-D4 energies, with no thermal terms, above the reactants' complex. None is on the paths above.", "list": [{"between": ["the products' complex", "intermediate 1"], "is_a_saddle": true, "energy_kJ_per_mol": 123.1, "changing_bonds_ang": ["Si–Si 3.00"]}]}, "starts_in_the_search": 8503, "series": ["Si(OH)₃ bound to a substituted Si, in which what changes is the group that leaves", "Si(OH)₃–SiH₂OH with each etchant"], "structures_ang": {"the separate cluster": ["O -0.403 1.040 -2.103", "Si -0.522 1.294 -0.459", "Si 0.334 -0.631 0.563", "O 1.920 -0.912 0.215", "O 0.405 -0.505 2.205", "O -0.640 -1.862 0.066", "H -0.718 1.735 -2.702", "H -1.938 1.532 -0.065", "H 0.263 2.492 -0.055", "H 2.176 -1.027 -0.712", "H -0.420 -0.385 2.699", "H -0.454 -2.773 0.347"], "the reactants' complex": ["O -1.512 1.488 0.984", "Si -0.954 0.198 1.837", "O 0.621 0.387 2.269", "O -1.733 0.173 3.292", "Si -1.290 -1.808 0.650", "O -0.401 -1.850 -0.762", "O 2.226 -1.473 -0.584", "O -0.098 2.014 -1.275", "O -0.895 -0.064 -2.784", "O 2.087 1.172 0.105", "H -1.051 1.730 0.140", "H 1.239 0.694 1.560", "H -2.686 0.001 3.308", "H -0.943 -2.979 1.505", "H -2.708 -1.955 0.230", "H 0.592 -1.749 -0.683", "H 2.285 -0.519 -0.334", "H 2.618 -1.955 0.161", "H -0.370 1.315 -1.930", "H -0.191 2.868 -1.725", "H -0.740 -0.765 -2.104", "H -0.323 -0.303 -3.529", "H 2.833 1.790 0.135", "H 1.394 1.590 -0.467"], "saddle 1": ["O -1.735 -0.783 2.381", "Si -1.467 -0.583 0.632", "O -0.210 -1.744 0.587", "O -3.077 -1.020 0.360", "Si -0.800 1.662 0.862", "O 0.303 2.143 -0.335", "O 2.103 -1.164 -0.615", "O -1.275 -0.462 -1.180", "O 0.815 -0.515 -2.548", "O 2.870 1.258 0.188", "H -0.989 -0.522 2.940", "H -0.058 -2.144 1.456", "H -3.565 -1.150 1.187", "H -0.067 1.974 2.123", "H -1.960 2.607 0.825", "H 0.152 1.740 -1.205", "H 1.308 -1.413 -0.061", "H 1.533 -0.850 -1.664", "H -2.046 -0.078 -1.621", "H -0.108 -0.490 -2.042", "H 3.058 1.377 1.132", "H 0.768 -1.225 -3.209", "H 1.993 1.687 0.040", "H 2.454 -0.307 -0.234"], "intermediate 1": ["O 1.028 -0.853 -1.377", "Si -0.672 -1.046 -1.115", "O -0.438 -2.653 -0.375", "O -1.541 -1.770 -2.373", "Si -1.600 -0.227 0.898", "O -0.619 -0.797 2.165", "O 1.843 0.410 2.245", "O 2.102 1.146 -0.202", "O -0.974 0.554 -1.841", "O 0.234 2.719 -0.924", "H 1.519 -1.658 -1.150", "H -0.056 -2.628 0.514", "H -1.585 -2.733 -2.285", "H -2.981 -0.745 1.145", "H -1.696 1.254 1.051", "H -0.997 -0.811 3.058", "H 0.960 -0.036 2.287", "H 1.793 1.142 2.880", "H 1.408 1.882 -0.412", "H 2.018 0.912 0.795", "H -0.889 0.575 -2.807", "H 1.736 0.324 -0.706", "H -0.306 1.945 -1.274", "H -0.287 3.093 -0.197"], "saddle 2": ["O 0.762 1.453 0.920", "Si -0.240 -0.018 1.063", "O -1.228 -1.487 1.094", "O -0.339 0.088 2.749", "Si -1.673 1.052 -0.477", "O -2.982 0.180 -1.043", "O -2.348 -2.503 -1.097", "O 1.136 -0.964 0.501", "O 2.910 -0.239 -0.970", "O 2.063 2.171 -1.297", "H 1.522 1.518 1.520", "H -1.051 -2.093 1.830", "H 0.099 0.862 3.130", "H -2.270 2.276 0.134", "H -0.885 1.542 -1.650", "H -2.847 -0.791 -1.159", "H -1.908 -2.266 -0.235", "H 2.068 -0.591 -0.233", "H 0.936 -1.901 0.346", "H -3.097 -3.070 -0.857", "H 3.761 -0.221 -0.500", "H 2.675 0.728 -1.203", "H 1.466 2.259 -2.057", "H 1.470 2.013 -0.508"], "intermediate 2": ["O -0.787 -1.924 -1.693", "Si -0.991 -1.132 -0.238", "O -0.205 -1.772 1.108", "O -2.569 -1.766 0.043", "Si -1.639 1.121 -0.173", "O -0.449 2.285 -0.209", "O 1.815 1.400 1.059", "O 0.998 -0.517 -0.718", "O 1.048 -0.243 3.042", "O 0.924 0.739 -3.117", "H -1.574 -2.422 -1.961", "H -0.774 -2.363 1.625", "H -3.013 -1.486 0.857", "H -2.516 1.417 -1.339", "H -2.483 1.303 1.047", "H 0.383 2.093 0.282", "H 1.658 0.889 1.896", "H 2.703 1.781 1.115", "H 1.026 -0.078 -1.608", "H 1.417 0.124 -0.095", "H 0.620 -0.840 2.382", "H 1.745 -0.778 3.452", "H 1.598 0.475 -3.762", "H 1.062 1.692 -2.993"], "saddle 3": ["O 0.868 1.060 -1.517", "Si -0.579 0.383 -0.932", "O -1.502 0.658 -2.278", "O 0.065 -1.112 -0.642", "Si -2.981 -1.111 0.146", "O -1.950 -2.500 0.358", "O 2.835 1.033 0.131", "O 1.369 2.028 1.981", "O -0.788 1.400 0.376", "O 2.549 -1.486 0.451", "H 0.781 1.912 -1.971", "H -2.430 0.405 -2.160", "H -0.549 -1.798 -0.274", "H -3.715 -1.016 1.475", "H -4.128 -1.659 -0.687", "H -2.328 -3.369 0.555", "H 2.122 1.102 -0.604", "H 2.865 0.021 0.317", "H 2.370 1.466 0.939", "H 1.450 2.988 2.097", "H 0.527 1.889 1.481", "H -1.611 1.211 0.857", "H 1.656 -1.469 0.024", "H 3.105 -2.036 -0.124"], "intermediate 3": ["O 0.965 1.111 -1.315", "Si -0.169 0.179 -2.061", "O -1.273 -0.164 -0.902", "O 0.411 -1.223 -2.646", "Si 0.915 -2.971 0.094", "O -0.333 -1.854 0.932", "O 0.483 -0.299 2.801", "O -0.754 1.071 -3.298", "O -2.111 1.743 0.711", "O 0.566 1.958 1.286", "H 1.709 1.467 -1.825", "H -1.658 0.584 -0.350", "H 0.656 -1.920 -1.964", "H 2.051 -2.617 1.038", "H 0.491 -4.237 0.816", "H -0.777 -1.233 0.286", "H 0.596 0.557 2.314", "H -0.004 -1.274 1.715", "H -1.356 0.656 -3.935", "H -1.212 2.009 1.018", "H 1.075 2.746 1.529", "H -2.480 2.530 0.281", "H 0.838 1.724 0.368", "H 1.370 -0.543 3.108"], "saddle 4": ["O -1.262 -3.294 0.200", "Si -0.487 -1.845 0.192", "O -0.465 -1.426 -1.385", "O 1.101 -2.058 0.632", "Si -2.329 1.447 -0.626", "O -0.836 1.316 -1.577", "O 1.363 1.633 -0.258", "O 2.808 -0.421 -0.769", "O -1.177 -0.729 1.144", "O 0.600 1.078 2.118", "H -1.323 -3.781 1.036", "H -0.508 -0.465 -1.599", "H 1.321 -2.132 1.573", "H -2.431 2.941 -0.399", "H -3.378 1.291 -1.704", "H -0.805 1.776 -2.431", "H 0.513 1.538 -0.821", "H 1.077 1.481 0.722", "H 2.311 -1.099 -0.249", "H 3.689 -0.375 -0.367", "H -1.798 0.087 0.609", "H 1.982 0.846 -0.496", "H -0.088 0.397 1.891", "H 0.121 1.795 2.562"], "the products' complex": ["O 0.588 -0.168 -2.184", "Si 0.142 1.397 -1.975", "O -1.430 1.503 -1.528", "O 1.145 2.153 -0.929", "Si 0.219 -3.219 0.406", "O 0.136 -1.576 0.159", "O -1.872 0.046 0.749", "O -0.481 1.474 2.560", "O 0.325 2.208 -3.382", "O 1.705 0.500 1.179", "H 0.468 -0.768 -1.412", "H -1.704 0.994 -0.726", "H -0.865 -3.912 -0.332", "H 1.540 -3.642 -0.107", "H 0.103 -3.535 1.851", "H 2.601 0.308 1.494", "H -0.693 -1.078 0.422", "H 1.448 1.621 -0.154", "H -1.484 0.600 1.480", "H 0.387 1.211 2.174", "H -0.544 2.430 2.410", "H -0.320 2.065 -4.090", "H -2.740 -0.256 1.055", "H 1.325 -0.357 0.881"], "saddle 5": ["O 1.387 1.068 -2.002", "Si -0.081 0.363 -1.525", "O -0.842 0.382 -2.997", "O 0.655 -0.992 -0.934", "Si -2.395 -1.080 -0.399", "O -1.331 -2.016 0.641", "O 3.102 1.229 0.135", "O 1.052 1.383 1.666", "O -0.522 1.575 -0.429", "O 0.285 -0.881 2.512", "H 1.317 1.918 -2.459", "H -1.750 0.044 -2.962", "H 0.110 -1.586 -0.378", "H -3.486 -0.634 0.559", "H -3.160 -2.170 -1.123", "H -1.656 -2.863 0.984", "H 2.586 1.154 -0.710", "H 3.614 0.408 0.200", "H 1.951 1.283 1.173", "H 0.767 0.454 2.044", "H 0.393 1.574 0.924", "H -1.440 1.486 -0.126", "H -0.208 -0.811 3.345", "H -0.346 -1.287 1.859"]}, "run_times": ["search by a learned potential (OrbMol-v2) plus a model of solvation (24 atoms): 591 s on 32 vCPUs (AMD EPYC).", "convergence of saddles, with the descents to their ends, by B3LYP-D4 in C-PCM water, in PySCF, 7 runs (24 atoms): 163 to 784 s each on 8 vCPUs (AMD EPYC).", "relaxation of the lowest candidates by B3LYP-D4 in C-PCM water, in PySCF, 5 runs (24 atoms): 188 to 464 s each on 8 vCPUs (AMD EPYC, Intel Xeon).", "vibrations by B3LYP-D4 in C-PCM water, in PySCF, 10 runs (24 atoms): 563 to 727 s each on 16 vCPUs (AMD EPYC, Intel Xeon).", "def2-TZVPD single points in PySCF, in four functionals in SMD water, and in ωB97M-V also in C-PCM and a vacuum, 16 runs (3 to 24 atoms): 18 to 672 s each on 4 vCPUs (AMD EPYC, Intel Xeon).", "search by a learned potential (OrbMol-v2) plus a model of solvation, 2 runs (12 atoms): 32 to 287 s each on 16 vCPUs (AMD EPYC, Intel Xeon).", "relaxation of the lowest candidates by B3LYP-D4 in C-PCM water, in PySCF, 5 runs (3 to 12 atoms): 17 to 139 s each on 4 vCPUs (AMD EPYC).", "vibrations by B3LYP-D4 in C-PCM water, in PySCF, 5 runs (3 to 12 atoms): 7 to 258 s each on 4 vCPUs (AMD EPYC, Intel Xeon).", "search by a learned potential (OrbMol-v2) plus a model of solvation, 3 runs (3 to 9 atoms): 10 to 208 s each on 4 vCPUs (AMD EPYC)."]}